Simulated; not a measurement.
{"formula": "Mg3ZnTe4", "space_group": "P-43m", "property": "Seebeck coefficient against doping and temperature", "of": {"carriers": "holes"}, "method": {"name": "Boltzmann equation at a constant relaxation time, on HSE06's bands with spin–orbit coupling, as our own script fitted them to its levels and r²SCAN's", "program": "The DFT code and BoltzTraP2 26.3.1"}, "notes": ["BoltzTraP2 interpolated the bands from 72 k-points that symmetry leaves distinct, and misses further points near the edges by about 1 meV.", "Each mass is that of one parabolic band with as many holes and the same conductivity or Seebeck coefficient.", "While one sign of carrier conducts, the coefficient depends on how the relaxation time changes with energy, and not on its length. The second set of values has scattering in proportion to the density of states, which in doped crystals missed measurements by more, nearly always falling short, and sometimes had the wrong sign.", "The highest power factor is sought among the dopings of 10¹⁷ to 10²¹ per cm³ that give the coefficient the carriers' own sign, and leave the Fermi level within 0.5 eV of the gap.", "Doping only moves the Fermi level in the static crystal's bands, which is crude at 10²¹ per cm³. Phonon drag and polarons are left out, and whether the crystal can be so doped or so heated isn't calculated.", "The remaining notes are on the crystal's structure and ground state.", "The gap in r²SCAN+rVV10 is typically 20 to 30% too narrow, by our tests.", "With spin–orbit coupling a gap in r²SCAN+rVV10 is usually too narrow, so it needn't be nearer the real one than the gap without."], "caution": "Some of these results are doubtful; see the notes after them.", "values": {"net_doping_per_cm3": [1e+18, 1e+19, 1e+20, 1e+21], "seebeck_coefficient_microvolt_per_K": {"300 K": [521, 325, 146, 43], "600 K": [617, 420, 229, 85], "900 K": [676, 478, 284, 120]}, "seebeck_coefficient_with_scattering_by_density_of_states_microvolt_per_K": {"300 K": [466, 271, 104, 19], "600 K": [559, 362, 174, 41], "900 K": [613, 415, 222, 65]}, "conductivity_over_relaxation_time_1e18_per_ohm_m_s": {"300 K": [0.036, 0.35, 3.4, 29], "600 K": [0.033, 0.33, 3.3, 29], "900 K": [0.031, 0.31, 3.1, 28]}, "fermi_level_below_the_valence_band_top_eV": {"300 K": [-0.09, -0.03, 0.05, 0.25], "600 K": [-0.24, -0.12, 0.01, 0.24], "900 K": [-0.41, -0.23, -0.04, 0.22]}, "conductivity_mass_in_electron_masses": {"300 K": [0.79, 0.8, 0.82, 0.96], "600 K": [0.85, 0.85, 0.86, 0.98], "900 K": [0.9, 0.9, 0.92, 1.0]}, "seebeck_mass_in_electron_masses": {"300 K": [1.2, 1.2, 1.3, 1.4], "600 K": [1.3, 1.3, 1.3, 1.5], "900 K": [1.4, 1.4, 1.4, 1.5]}, "highest_power_factor_over_relaxation_time_1e10_W_per_m_K2_s": {"300 K": 7.4, "600 K": 22, "900 K": 40}, "doping_at_that_power_factor_per_cm3": {"300 K": 1e+20, "600 K": 5e+20, "900 K": 9e+20}, "seebeck_coefficient_at_that_power_factor_microvolt_per_K": {"300 K": 129, "600 K": 123, "900 K": 129}, "gap_of_these_bands_eV": 2.53}, "structure": {"cell": {"a": 6.352}, "sites": [["Mg", "3c", 0, 0.5, 0.5], ["Zn", "1a", 0, 0, 0], ["Te", "4e", 0.2421, 0.2421, 0.2421]], "relaxed_in": "r²SCAN+rVV10", "starting_structure": "a calculated one from the Alexandria database"}, "ground_state": {"method": "r²SCAN+rVV10", "program": "dft", "energy_above_hull_meV_per_atom": 15, "magnetic_order": "none"}, "notes_on_the_results": {"notes": ["The bands are r²SCAN's, corrected by a fit to HSE06's own levels at 34 k-points. Near the edges the fit misses a point that is left out of it by about 2 meV, on average.", "The bands have a gap of 2.53 eV, against a gap of 2.18 eV in r²SCAN with spin–orbit coupling.", "Within 0.3 eV of their top, the valence bands have maxima at Γ (one valley, shared by 2 bands)."], "on_the_method": {"known_error": "In our only tests with gaps over 1 eV in r²SCAN, on three oxides and TiCoSb, whose gaps reach 2.2 eV, it fell short of all 14 measured coefficients, typically by a third."}}, "run_times": {"this_property": ["r²SCAN single point, 2 runs (8 atoms): 8 s (32 k-points) and 9 s (256 k-points) on 4 vCPUs.", "r²SCAN single point with band energies, 2 runs (8 atoms, 32 k-points): 8 s (bands at 19 k-points) and 8 s (bands at 4 k-points) on 4 vCPUs.", "r²SCAN+SOC single point with band energies, 3 runs (8 atoms, 32 k-points): from 12 s (bands at 19 k-points) to 48 s (bands at 59 k-points) on 16 vCPUs (AMD EPYC), summing to 72 s.", "r²SCAN+SOC single point with band energies (8 atoms, 32 k-points, bands at 4 k-points): 17 s on 4 vCPUs (AMD EPYC).", "Gaussian-process model of a hybrid's correction to the bands, 3 runs: 1 to 2 s each on 4 vCPUs (AMD EPYC), summing to 5 s.", "HSE06+SOC single point with band energies, 2 runs (8 atoms, 3×3×3 k-mesh, light settings): 3.4 min (bands at 12 k-points) and 4.2 min (bands at 18 k-points) on 16 vCPUs (AMD EPYC).", "BoltzTraP2, band interpolation and Boltzmann transport (8 atoms, 26 bands, 72 irreducible k-points): 7 s on 4 vCPUs (AMD EPYC).", "BoltzTraP2, band interpolation and search for valleys (8 atoms, 26 bands, 72 irreducible k-points): 3 s on 4 vCPUs (AMD EPYC).", "Together these used 2.4 vCPU-hours."]}}